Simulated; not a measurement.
{"formula": "LiYMg2S4", "space_group": "P2/m", "property": "spin–orbit splittings at the band edges", "method": {"name": "r²SCAN with spin–orbit coupling", "program": "dft", "known_error": "In our tests on 11 semiconductors with no atom heavier than tellurium, r²SCAN's split-off energies were typically 5% under the measured ones (in Carrier and Wei, arXiv:cond-mat/0403409), while its gaps are usually too narrow, and its spin splittings have had only one test against measurement (Sakano et al., arXiv:1205.3005)."}, "notes": ["The bands, and so the gap, were made self-consistent with spin–orbit coupling, with no atom moved.", "The crystal has an inversion, which with time reversal keeps every level twofold, so no band's spins are split.", "The remaining notes are on the crystal's structure and ground state.", "The gap in r²SCAN is typically 20 to 30% too narrow, by our tests."], "caution": "Some of these results are doubtful; see the notes after them.", "values": {"r²SCAN_gap_without_the_coupling_eV": 2.17, "r²SCAN_gap_with_the_coupling_eV": 2.16, "valence_top_at": "Γ", "conduction_bottom_at": "Γ", "valence_spin_splitting_meV": 0, "valence_spin_splitting_coefficient_α_eV_Å": 0, "conduction_spin_splitting_meV": 0, "conduction_spin_splitting_coefficient_α_eV_Å": 0}, "structure": {"cell": {"a": 6.446, "b": 3.806, "c": 6.502, "beta": 108.39}, "sites": [["Li", "1a", 0, 0, 0], ["Y", "1e", 0.5, 0.5, 0], ["Mg", "1f", 0, 0.5, 0.5], ["Mg", "1g", 0.5, 0, 0.5], ["S", "2m", 0.2424, 0, 0.7431], ["S", "2n", 0.2543, 0.5, 0.2662]], "relaxed_in": "r²SCAN", "starting_structure": "a calculated one from the Alexandria database"}, "ground_state": {"method": "r²SCAN", "program": "dft", "energy_above_hull_meV_per_atom": 26, "magnetic_order": "none"}, "notes_on_the_results": {"notes": ["Without the coupling, the valence edge at Γ has three levels within 175 meV. With it, the second pair of levels there lies 106 meV lower than the first, and the third 205 meV lower. The closest fit to one threefold level has a split-off energy of 92 meV. That doesn't count as a value, since without the coupling another level lies only 248 meV beyond them, and may be among those pairs.", "Without the coupling, the conduction edge isn't a threefold level that lies clear of the other bands, so it gets no split-off energy."]}, "run_times": {"this_property": ["r²SCAN+SOC single point with band energies (8 atoms, 54 k-points, with a search for the band edges over many further k-points): 8 s on 16 vCPUs (Intel Xeon)."]}}